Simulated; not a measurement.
{"formula": "LaTeCl", "space_group": "P4/nmm", "property": "Bader charges", "method": {"name": "r²SCAN+rVV10, with Bader's analysis of the density", "program": "our DFT code", "known_error": "In our tests on over 100 crystals, our DFT code's and VASP's mean charges of an element differed by 0.01 e in the median, and by about 0.3 e at most, in perchlorates, where our DFT code's match a calculation with all the electrons."}, "notes": ["A Bader charge is not an oxidation state: in a salt it's usually smaller, and in an alloy it also counts how the atoms share the space.", "Our own script averages the atoms' charges, and gives any maximum of the density on a bond between two like atoms of a non-metal or metalloid to those atoms.", "The values leave out spin–orbit coupling.", "The remaining notes are on the crystal's structure and ground state.", "With spin–orbit coupling a gap in r²SCAN+rVV10 is usually too narrow, so it needn't be nearer the real one than the gap without."], "caution": "The crystal's structure or ground state is in some doubt; see the notes after the results.", "values": {"mean_charges_e": {"La": 1.88, "Te": -1.11, "Cl": -0.76}, "mean_basin_volumes_Å3": {"La": 21.6, "Te": 39.9, "Cl": 23.6}}, "structure": {"origin_choice": 2, "cell": {"a": 4.535, "c": 8.274}, "sites": [["La", "2c", 0.25, 0.25, 0.241], ["Te", "2c", 0.25, 0.25, 0.6389], ["Cl", "2a", 0.75, 0.25, 0]], "relaxed_in": "r²SCAN+rVV10", "starting_structure": "a calculated one from the Materials Project"}, "ground_state": {"method": "r²SCAN+rVV10", "program": "our DFT code", "energy_above_hull_meV_per_atom": 0, "magnetic_order": "none"}, "notes_on_the_results": {"notes": ["The remaining notes are on the crystal's structure and ground state.", "At its size, the gap in r²SCAN+rVV10 is typically 20 to 40% too narrow, by our tests, and can be under half the real one."]}, "run_times": {"this_property": ["Our DFT code, r²SCAN+rVV10 single point with Bader charges (6 atoms, 216 k-points): 9 s on 4 vCPUs (AMD EPYC)."]}}